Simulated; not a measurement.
{"formula": "KBiP2S7", "space_group": "P2_1/c", "property": "relaxed structure and formation energy", "method": {"name": "r²SCAN+rVV10", "program": "dft"}, "notes": ["A learned potential took the relaxation's first steps, and DFT finished it. No distortion of lower symmetry was looked for, except any that an order of spins or orbitals brings, so the crystal may be unstable against one.", "The values with spin–orbit coupling rest on a further run, with no atom moved. All the others leave it out. In our tests on four compounds of Pb, formation energies lay 0.12 eV per atom below measured enthalpies on average without the coupling, and 0.03 below with it.", "The hull is built from a list of measured and predicted phases of these elements, in the same method. Most of those were relaxed by a learned potential and then loosely by DFT, which in a few left the potential's cell as it was.", "Without spin–orbit coupling, which lowers free atoms of Tl, Pb, Bi and Po, the cohesive energy is too high.", "A label such as P1 counts that element's sites, in the structure's order.", "The formation energy is relative to bcc K, rhombohedral Bi, black P (measured enthalpies usually start from red P or else from white P, which lies higher) and orthorhombic S₈.", "Our list of phases has no other structure of this formula, so none was compared.", "Without spin–orbit coupling, the gap in r²SCAN+rVV10 of a compound of Pb, Bi or Po can be far wider than the real one, as it is in PbTe and Bi₂Te₃.", "With spin–orbit coupling a gap in r²SCAN+rVV10 is usually too narrow, so it needn't be nearer the real one than the gap without."], "caution": "Some of these results are doubtful; see the notes after them.", "structure": {"cell": {"a": 9.507, "b": 12.283, "c": 9.115, "beta": 90.35}, "sites": [["K", "4e", 0.1151, 0.1911, 0.1267], ["Bi", "4e", 0.3426, 0.639, 0.6204], ["P", "4e", 0.2203, 0.6028, 0.9805], ["P", "4e", 0.319, 0.0372, 0.8008], ["S", "4e", 0.1149, 0.7072, 0.1113], ["S", "4e", 0.1218, 0.5532, 0.7943], ["S", "4e", 0.1651, 0.5295, 0.4263], ["S", "4e", 0.2477, 0.0523, 0.5799], ["S", "4e", 0.3469, 0.1955, 0.8509], ["S", "4e", 0.4067, 0.6728, 0.9293], ["S", "4e", 0.4956, 0.5549, 0.3135]], "relaxed_in": "r²SCAN+rVV10", "before_relaxation": {"source": "a calculated one from the Materials Project", "space_group": "P2_1/c", "cell": {"a": 9.777, "b": 12.744, "c": 9.238, "beta": 90.42}, "sites": [["K", "4e", 0.1118, 0.1884, 0.126], ["Bi", "4e", 0.3483, 0.637, 0.6264], ["P", "4e", 0.2278, 0.6087, 0.9831], ["P", "4e", 0.3208, 0.0342, 0.802], ["S", "4e", 0.1238, 0.7109, 0.1096], ["S", "4e", 0.1336, 0.5577, 0.7974], ["S", "4e", 0.174, 0.5314, 0.4302], ["S", "4e", 0.2488, 0.0425, 0.5828], ["S", "4e", 0.3446, 0.1888, 0.8447], ["S", "4e", 0.41, 0.6753, 0.9306], ["S", "4e", 0.4973, 0.5504, 0.3156]]}}, "values": {"formation_energy_eV_per_atom": -0.598, "energy_above_hull_meV_per_atom": 0, "cohesive_energy_eV_per_atom": 3.52, "band_gap_eV": 2.66, "gap_is_direct": false, "least_direct_gap_eV": 2.69, "density_g_per_cm3": 3.34, "volume_Å3_per_atom": 24.19, "magnetic_order": "none", "formation_energy_with_spin_orbit_eV_per_atom": -0.565, "band_gap_with_spin_orbit_eV": 2.01, "least_direct_gap_with_spin_orbit_eV": 2.08, "dimensions_of_bonding": 3, "is_polar": false, "nearest_neighbours_Å": {"P–S": 2.01, "Bi–S": 2.78, "K–S": 3.25}, "neighbours": {"K": "9 S (8 at 3.25 to 3.42 and 1 at 3.93 Å) [1 more S at 4.10 Å]", "Bi": "8 S at 2.78 to 3.32 Å", "P1 and P2": "4 S at 2.01 to 2.13 Å", "S1, S3 and S5": "1 P at 2.01 to 2.04 Å, 1 Bi at 2.78 to 3.04 Å and 2 K at 3.25 to 3.35 Å", "S2": "1 P at 2.03 Å, 1 Bi at 2.84 Å (P–S–Bi 91°) and 2 K at 3.37 and 3.93 Å", "S4": "2 P at 2.13 Å (111° apart) and 1 K at 3.42 Å", "S6": "1 P at 2.03 Å and 2 Bi at 2.91 and 2.96 Å", "S7": "1 P at 2.03 Å and 2 Bi at 2.90 and 3.32 Å"}, "shortest_distances_of_other_pairs_Å": {"Bi–P": 3.52, "K–P": 4.03}, "lowest_mixture_of_other_formulas": [{"formula": "KBiP2S6", "space_group": "P2_1", "share_of_atoms": 0.909, "formation_energy_eV_per_atom": -0.637, "structure_is_from": "the Materials Project"}, {"formula": "S", "share_of_atoms": 0.091}], "energy_above_that_mixture_meV_per_atom": -19}, "notes_on_the_results": {"notes": ["Through its 8 S, Bi shares edges with 1 Bi and 4 P, and corners with 2 Bi. Through its 4 S, each P shares edges with 2 Bi, and a corner with 1 P (P–S–P 111°). That count leaves out K.", "The relaxed crystal is itself among the listed phases, one from the Materials Project, and the Materials Project or the COD lists a sample in its space group.", "No moments survive from a start with parallel spins.", "The band gap is indirect, from a point near k = (0.29, 0, −0.4) to a point near k = (0.18, 0, 0.27). At their nearest, the two edges' k-points lie 0.24 Å⁻¹ apart. The least direct gap lies at a point near k = (0.09, 0, 0.3). Here k is in the reciprocal axes of the conventional cell.", "Its band edges weren't searched for again with spin–orbit coupling, so its gap with that may be too wide."], "on_the_method": {"known_error": "On compounds with a large volume per atom in our tests, it missed measured formation enthalpies by 0.06 eV per atom and volumes by 1.7% on average. Its competing phases and elements may have used any of our builds. Put on one zero, their energies agreed within 0.13 meV per atom in nine of ten, but about one magnetic run in fifty ended in another state."}}, "run_times": {"relaxation_and_ground_state": ["The learned potential PET-MAD, first guess at the structure, which DFT may not use (44 atoms): 14 s on 4 vCPUs (Intel Xeon).", "r²SCAN+rVV10 single point, 3 runs (44 atoms): from 10 s (8 k-points) to 17 s (36 k-points) on 16 vCPUs (AMD EPYC), summing to 44 s.", "r²SCAN+rVV10 relaxation (44 atoms, 8 k-points, 9 steps): 26 s on 16 vCPUs (AMD EPYC).", "r²SCAN+rVV10 single point with band energies, 4 runs (44 atoms, 12 k-points): from 16 s (bands at 11 k-points) to 38 s (bands at 56 k-points) on 16 vCPUs (AMD EPYC), summing to 1.8 min.", "r²SCAN+rVV10+SOC single point with band energies (44 atoms, 8 k-points, bands at 15 k-points): 53 s on 16 vCPUs (AMD EPYC).", "Together these used 62 vCPU-minutes."]}}